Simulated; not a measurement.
{"formula": "Ag8GaAl4", "space_group": "Amm2", "property": "plasma frequency and Fermi velocity", "method": {"name": "r²SCAN", "program": "The DFT code and BoltzTraP2 26.3.1", "known_error": "In our tests on 28 metals, its plasma frequencies missed the measured ones by 13% in the median and were mostly too high, most of all in the magnets Fe and FeSn, at 1.7 and 2.6 times the measured."}, "notes": ["BoltzTraP2 interpolated the bands from 8310 irreducible k-points. The sums over the Fermi surface are at 300 K, without spin–orbit coupling. The plasma frequency is Drude's, unscreened. All electrons are taken to have one mean free path λ, which isn't calculated. Correlations that make electrons heavier are left out."], "structure": {"cell": {"a": 2.956, "b": 4.612, "c": 31.854}, "sites": [["Ag", "2a", 0, 0, 0], ["Ag", "2a", 0, 0, 0.1449], ["Ag", "2a", 0, 0, 0.2936], ["Ag", "2a", 0, 0, 0.6953], ["Ag", "2b", 0.5, 0, 0.3709], ["Ag", "2b", 0.5, 0, 0.5247], ["Ag", "2b", 0.5, 0, 0.7724], ["Ag", "2b", 0.5, 0, 0.9233], ["Ga", "2a", 0, 0, 0.6017], ["Al", "2a", 0, 0, 0.4475], ["Al", "2a", 0, 0, 0.8474], ["Al", "2b", 0.5, 0, 0.0728], ["Al", "2b", 0.5, 0, 0.2189]], "relaxed_in": "r²SCAN", "starting_structure": "a calculated one from the Alexandria database"}, "values": {"plasma_frequency_eV": 5.78, "rms_fermi_velocity_1e5_m_per_s": 9.1, "resistivity_times_mean_free_path_1e-16_ohm_m2": 14.0, "lowest_plasma_frequency_eV": 4.58, "highest_plasma_frequency_eV": 6.56, "resistivity_times_mean_free_path_along_best_axis_1e-16_ohm_m2": 11.3, "resistivity_times_mean_free_path_along_worst_axis_1e-16_ohm_m2": 22.1}, "ground_state": {"method": "r²SCAN", "program": "dft", "energy_above_hull_meV_per_atom": 21, "magnetic_order": "none"}, "notes_on_the_results": {"notes": ["The plasma frequency is 6.56 eV along b, 6.03 along a and 4.58 along c, with a root mean square of 5.78. On their own k-mesh, these sums have 0.26 states per eV and atom at the Fermi level.", "The resistivity times λ is 11.3 × 10⁻¹⁶ Ω m² along b, 12.5 along a and 22.1 along c, with a harmonic mean of 14.0."]}, "run_times": {"this_property": ["r²SCAN single point with band energies, 25 runs (13 atoms, 216 k-points): from 15 s (bands at 72 k-points) to 55 s (bands at 755 k-points) on 16 vCPUs, summing to 18 min.", "BoltzTraP2, band interpolation and Boltzmann transport, 5 runs (13 atoms, 7 bands): from 9 s (72 irreducible k-points) to 83 s (2,960 irreducible k-points) on 4 vCPUs (AMD EPYC), summing to 2.4 min.", "BoltzTraP2, band interpolation and Boltzmann transport (13 atoms, 7 bands, 8,310 irreducible k-points): 8.7 min on 32 vCPUs (AMD EPYC).", "Together these used 9.5 vCPU-hours."]}}